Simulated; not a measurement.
{"material": "amorphous Hf₆₇Sr₃₃ oxide", "nominal_atomic_percent": {"Hf": 25.09, "O": 62.55, "Sr": 12.36}, "how_its_cells_were_made": "The learned potential PET-MAD-S 1.6 cooled 6 melts of about 100 atoms (starting temperature 4400 to 4500 K) at 96 to 99 K/ps, with its pressure corrected to DFT's, to 45% of their starting temperature, and then to 300 K in a few ps. VASP, in r²SCAN+rVV10 without spin, then relaxed each glass's atoms and volume at 0 K. Springs kept the hot anions from pairing. So fast a quench leaves more disorder than a real glass has, and the composition may really crystallise or unmix.", "cell": "Number 1 of 6. One cell's values scatter about the glass's.", "atoms_in_the_cell": {"Hf": 25, "O": 62, "Sr": 12}, "structure": {"method": "A learned potential's quench, last relaxed in r²SCAN+rVV10 by our DFT code.", "cubic_cell_side_angstrom": 11.079, "positions_angstrom": {"Hf": [[5.18, 7.29, 2.13], [9.6, 3.33, 0.66], [6.29, 4.16, 7.96], [0.25, 10.48, 4.71], [3.71, 2.44, 10.51], [9.07, 2.0, 8.94], [1.55, 7.87, 8.42], [0.01, 6.39, 0.93], [7.9, 1.57, 5.59], [7.29, 9.6, 0.01], [5.45, 7.79, 8.13], [1.08, 3.93, 9.75], [3.31, 6.16, 10.8], [10.26, 9.14, 10.71], [6.65, 1.98, 10.98], [1.06, 1.05, 1.13], [4.15, 2.62, 5.85], [0.92, 0.21, 8.81], [3.02, 10.18, 6.49], [11.07, 6.98, 4.92], [8.97, 4.71, 3.86], [6.67, 6.55, 5.18], [5.69, 0.58, 7.99], [6.31, 9.72, 5.44], [3.51, 7.64, 4.81]], "O": [[9.01, 6.53, 4.98], [1.91, 9.29, 4.69], [0.43, 10.98, 2.8], [5.0, 5.64, 0.86], [10.59, 4.84, 10.73], [2.04, 1.8, 9.33], [7.25, 4.96, 6.29], [9.42, 7.32, 0.25], [5.97, 8.94, 9.72], [4.82, 6.16, 3.85], [0.52, 3.94, 7.9], [10.7, 2.46, 10.14], [2.71, 8.13, 6.75], [3.64, 7.45, 9.13], [3.16, 4.27, 9.86], [2.36, 3.26, 5.33], [1.49, 6.08, 9.36], [4.51, 4.22, 7.01], [10.69, 2.34, 2.0], [0.04, 9.17, 8.77], [9.87, 4.93, 2.1], [0.02, 7.22, 2.82], [4.4, 10.03, 5.0], [8.68, 1.58, 0.05], [7.12, 8.1, 6.66], [9.08, 9.82, 1.15], [1.99, 6.36, 4.64], [4.94, 2.31, 1.03], [6.21, 2.24, 6.8], [0.89, 8.06, 0.06], [4.85, 2.31, 4.1], [5.04, 9.78, 7.4], [7.33, 10.97, 6.77], [2.05, 2.76, 0.73], [5.57, 3.19, 9.64], [6.51, 0.12, 0.89], [7.29, 1.05, 9.18], [10.78, 4.76, 4.86], [10.21, 8.9, 4.94], [0.28, 7.01, 6.97], [9.73, 0.68, 5.03], [10.23, 0.61, 8.07], [0.4, 10.9, 10.76], [2.78, 0.07, 1.26], [7.02, 0.12, 4.22], [3.88, 0.97, 6.94], [4.9, 7.05, 6.21], [6.79, 8.04, 1.18], [8.13, 2.9, 4.04], [8.63, 9.42, 9.62], [1.91, 5.64, 1.08], [7.55, 3.59, 0.96], [3.76, 7.84, 0.76], [6.6, 8.31, 4.03], [8.97, 2.64, 6.93], [7.33, 5.75, 3.27], [4.74, 0.79, 9.76], [6.24, 6.05, 8.75], [8.17, 3.89, 9.12], [3.98, 8.54, 3.1], [2.43, 9.96, 8.52], [1.22, 0.14, 6.42]], "Sr": [[3.8, 9.78, 10.48], [7.36, 5.82, 10.9], [2.38, 5.24, 6.9], [8.83, 0.7, 2.53], [4.8, 0.32, 2.75], [8.69, 8.02, 2.8], [1.61, 4.27, 3.15], [9.53, 5.21, 7.4], [5.74, 3.96, 2.65], [1.88, 8.95, 2.14], [0.19, 2.44, 6.08], [9.19, 9.44, 7.3]]}}, "density": {"method": "The volume that VASP's r²SCAN+rVV10 gave after the learned potential's quench.", "known_error": "It was 4% from the measured density (root mean square) in 45 oxide glasses and dense films.", "g_per_cm3": 7.94}, "thermal_conductivity": {"method": "Calculated by the harmonic theory of Allen and Feldman, in r²SCAN+rVV10 without spin, by our plane-wave PAW DFT code. That relaxed the cell's atoms again at its volume, to 0.003 eV/Å, and found its force constants by perturbation theory, at 500 eV and Γ. They were interpolated to 4×4×4 wavevectors, with the long-ranged forces of the Born charges. A mode's diffusivity sums its couplings to the others by the heat flux, and we gave that sum's delta function a Gaussian's standard deviation of 1 meV, which is four spacings of the lower half of the modes. The modes have Bose–Einstein statistics, and the structure is frozen at every temperature. Anharmonicity, the long free paths of sound waves, any electrons' heat and a film's interfaces are left out.", "known_error": "It usually reads low, and it failed its check on films. For about 55 bulk oxide glasses at room temperature, it gave a median 0.8 of the measured value, and 0.65 to 1.1 for eight in ten. About a quarter of those were measured as diffusivities, which we multiplied by our own heat capacities. For 19 oxide and nitride films the median was 0.8 too, but that range was 0.5 to 1.6, and it predicted the changes between one laboratory's films no better than assuming none. In–Zn and In–Ga–Zn oxides read 0.45 to 0.75, and no oxide of Hf or Zr could be checked. Other temperatures are nearly unchecked, and the cold values can be much lower still, as Si₃N₄'s was at 100 K.", "at_300_k_w_per_m_k": 0.759, "along_x_y_and_z_at_300_k_w_per_m_k": [0.791, 0.748, 0.738], "by_temperature_w_per_m_k": {"100 K": 0.413, "150 K": 0.545, "200 K": 0.641, "250 K": 0.71, "300 K": 0.759, "400 K": 0.819, "500 K": 0.852, "600 K": 0.872}}, "dielectric_response": {"method": "Perturbation theory in r²SCAN+rVV10 by our DFT code, on a shifted 2×2×2 mesh, with the ions' part from the harmonic modes at Γ. One soft mode can dominate that part in a cell.", "known_error": "These weren't themselves checked against measurements. In 356 oxide cells both constants were a median 2% above those of a method in VASP, whose static constant erred by about 25% against measured oxides. That one was 1.6 to 1.8 times too high for five of nine films with much La or Zr, and only 0.4 to 0.6 of the four highest measured constants, those of Nb₂O₅, SrTa₂O₆, LaLuO₃ and a bismuth borate.", "electronic_dielectric_constant": 3.96, "static_dielectric_constant": 17.3, "mean_born_charges_e": {"Hf": 4.71, "O": -2.4, "Sr": 2.58}}, "run_times": ["r²SCAN+rVV10 relaxation, perturbation theory with a field and Allen–Feldman sums in our DFT code (99 atoms): 832 s on 16 vCPUs (AMD EPYC)."]}